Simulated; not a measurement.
{"formula": "LaPtGe3", "space_group": "I4mm", "property": "electric field gradients and quadrupole couplings", "method": {"name": "r²SCAN", "program": "dft", "known_error": "These runs use's own PAW data, which differ from the ground state's."}, "notes": ["The gradients are for atoms at rest. Vzz is the tensor's principal value of largest size. A coupling is the size of eQVzz/h, for the isotope's tabulated quadrupole moment Q (Stone, IAEA, INDC(NDS)-0833, 2021). A site's number counts its element's sites in the structure's order.", "Spin–orbit coupling is left out, which can move the gradients at and beside Pt. In our tests it moved some heavy elements' by next to nothing, and Bi's in Bi₂Se₃ by over half.", "We haven't compared a gradient at Pt with measurement, so the known error doesn't cover it."], "caution": "Some of these results are doubtful; see the notes after them.", "values": {"sites": {"La": {"Vzz_1e21_V_per_m2": -0.12, "asymmetry": 0.0, "isotope": "139La", "quadrupole_coupling_size_MHz": 0.582, "highest_NQR_line_MHz": 0.125}, "Pt": {"Vzz_1e21_V_per_m2": -6.38, "asymmetry": 0.0, "Vzz_axis": "along c (towards a neighbouring Ge)"}, "Ge1": {"Vzz_1e21_V_per_m2": -6.64, "asymmetry": 0.0, "isotope": "73Ge", "quadrupole_coupling_size_MHz": 31.5, "highest_NQR_line_MHz": 5.24}, "Ge2": {"Vzz_1e21_V_per_m2": 10.9, "asymmetry": 0.18, "isotope": "73Ge", "quadrupole_coupling_size_MHz": 51.7, "highest_NQR_line_MHz": 8.59}}}, "structure": {"cell": {"a": 4.541, "c": 9.847}, "sites": [["La", "2a", 0, 0, 0], ["Pt", "2a", 0, 0, 0.3454], ["Ge", "2a", 0, 0, 0.5958], ["Ge", "4b", 0, 0.5, 0.2387]], "relaxed_in": "r²SCAN", "starting_structure": "a calculated one from the Alexandria database"}, "ground_state": {"method": "r²SCAN", "program": "dft", "energy_above_hull_meV_per_atom": 11, "magnetic_order": "none"}, "notes_on_the_results": {"notes": ["By Löwdin's projections in the DFT code, Pt's d orbitals hold 8.93 electrons, and dxy + dx²−y² − (dxz + dyz)/2 − dz² is −0.05, with z along the axis of Vzz. These counts move charge from anions to cations, so they compare only between sites with like neighbours, and to about 0.03 electron. A positive imbalance makes Vzz more positive, but uneven p orbitals, which aren't counted, often outweigh it.", "The gradient at Pt is what is left of large parts that cancel.", "At La, Ge1 and Ge2, a coarser mesh of k-points may change the gradient by up to a quarter, or by 0.04 × 10²¹ V/m² where it is small."]}, "run_times": {"this_property": ["r²SCAN single point with electric field gradients (5 atoms, 3,888 k-points): 60 s on 4 vCPUs (Intel Xeon).", "r²SCAN single point with electric field gradients on a coarser k-mesh as a check (5 atoms, 2,025 k-points): 24 s on 4 vCPUs (Intel Xeon).", "r²SCAN single point (5 atoms, 864 k-points): 11 s on 4 vCPUs (AMD EPYC).", "Together these used 6.3 vCPU-minutes."]}}